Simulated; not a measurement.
{"formula": "CaAg2Sb2", "space_group": "Cmcm", "property": "optical response and colour of a metal", "method": {"name": "r²SCAN", "program": "dft", "known_error": "In our tests on 21 metals, its reflectance near 633 nm missed the measured one by 4 percentage points in the median, but by 19 to 28 in copper, TiN and AuAl₂, and in an earlier test by 38 in VN."}, "notes": ["The spectrum is that of independent particles, without local fields or spin–orbit coupling. The free electrons' damping isn't calculated, but taken as 0.1 eV. The transitions between bands are smeared by 0.1 eV, and their lifetimes, which would smooth peaks and dips, are left out.", "A reflectance is a flat surface's at normal incidence, and the colour is that of its mirror reflection in daylight. They and ε are means over polarisations. The film is free-standing and has that mean ε, and the sunlight is AM1.5G. The sphere is far smaller than the wavelength, and a value for a range is a mean over photon energy. The dip is the lowest clear local minimum from 390 to 750 nm, and its place is only rough.", "r²SCAN puts the filled d bands of Ag too high, so any transitions from them begin too low, in a true metal by some tenths of an eV.", "The lowest plasmon is taken as the first energy at which ε₁ rises through zero with an ε₂ under 2, or under 5 if that zero is sharp. The strongest peak of energy loss can lie far higher. Over 8 eV ε₁ often grazes zero, so the plasmon can be many eV wide, and another zero could have counted. Its energy hasn't been tested against measurement."], "structure": {"cell": {"a": 4.451, "b": 24.988, "c": 4.372}, "sites": [["Ca", "4c", 0, 0.1471, 0.25], ["Ag", "4c", 0, 0.5356, 0.25], ["Ag", "4c", 0, 0.9617, 0.25], ["Sb", "4c", 0, 0.3939, 0.25], ["Sb", "4c", 0, 0.7493, 0.25]], "relaxed_in": "r²SCAN", "starting_structure": "a calculated one from the Alexandria database"}, "values": {"unscreened_plasma_energy_of_free_electrons_eV": 4.84, "least_unscreened_plasma_energy_over_polarisations_eV": 1.86, "polarisation_of_plasmon_and_onset": "along a", "lowest_plasmon_eV": 12.23, "interband_onset_eV": null, "reflectance_percent": {"450 nm": 37, "550 nm": 44, "633 nm": 54, "650 nm": 57}, "permittivity_at_633_nm": {"ε1": -2.1, "ε2": 9.5}, "dip_in_reflectance": {"wavelength_nm": 470, "reflectance_percent": 37}, "interband_ε2": {"0.5 eV": 42, "0.75 eV": 25, "1 eV": 24, "1.25 eV": 17, "1.5 eV": 12, "2 eV": 9.3, "3 eV": 9.5, "5 eV": 5.5}, "plasmonic_quality_−ε1/ε2_at_633_nm": 0.22, "colour_CIELAB": {"L*": 73, "a*": 6, "b*": 9, "C*": 11}, "sunlight_absorbed_by_an_opaque_piece_percent": 40, "daylight_through_a_10_nm_film_percent": 41, "width_of_hyperbolic_range_eV": 0.0, "absorption_of_a_small_sphere_in_water_um2_per_um3": {"400 to 700 nm": 25, "700 to 1350 nm": 5.5}, "mean_interband_ε2_from_800_to_2500_nm": 22}, "ground_state": {"method": "r²SCAN", "program": "dft", "energy_above_hull_meV_per_atom": 64, "magnetic_order": "none"}, "notes_on_the_results": {"notes": ["The free electrons' plasma energy is 4.84 eV (6.0 along a, 1.9 along b and 5.5 along c). The plasmon is given for light polarised along a, where the crystal conducts best. That polarisation's ε₁ first rises through zero at 2.33 eV, but with an ε₂ of 4.5 that is too damped to count as a plasmon. With such a loss a zero counts only if its width is under a fifth of its energy, and this one's width is 0.55 eV. The lowest zero that is sharp, or has little loss, is the plasmon at 12.23 eV.", "Up to 8 eV, the mean ε₂ of the transitions between bands has a local peak of 13 at 3.5 eV. For light polarised along a, the ε₂ of the transitions between bands is already over 1 at 0.3 eV, the lowest energy that is looked at, so no onset is given. A clear window, in which it stays under 1 just above the plasmon, is looked for only where the plasmon lies under 5 eV.", "At 633 nm, by axis, ε is −6.0 + 4.7i along a, 3.4 + 17i along b and −3.6 + 7.3i along c. Depending on the polarisation, it reflects 65% along a, 48% along b and 50% along c, a contrast of 18 points by the unrounded values.", "Between 0.5 and 5 eV, a small sphere of it in water absorbs with its most prominent peak at 2.08 eV, where its cross-section for each volume is 29 μm² per μm³ and ε is −3.7 + 4.5i for the polarisation that absorbs most. By 5 eV that cross-section has risen further, to 93. The sphere's plasmon needs ε₁ near −3.5 and a small ε₂.", "From 0.32 eV to 2.27 eV, ε₁ is negative for one polarisation and positive for another, and that is the widest of several such stretches. But to count as hyperbolic it has to be larger in size than ε₂ in both, and no such range is 0.05 eV wide. Within that stretch it comes nearest at 0.68 eV, where ε is −92 + 36i along a, 23 + 27i along b and −73 + 39i along c."]}, "run_times": {"this_property": ["r²SCAN single point with independent-particle optics (10 atoms, 240 k-points, 158 bands, k·p interpolation between the k-points): 2.6 min on 4 vCPUs (AMD EPYC)."]}}